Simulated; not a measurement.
{"material": "HfO2 with Ca on 6.25% of the cation sites and compensating vacancies on 3.12% of the O sites, as a (001) film at 0% biaxial strain", "series": ["HfO2 with n Ca on cation sites and n anion vacancies, in a cell of 32 formula units, as a (001) film at 0% strain: the number n changes", "Fluorite oxides with 2 Ca on cation sites and 2 anion vacancies, in a cell of 32 formula units, as a (001) film at 0% strain: the host changes", "HfO2 with 2 X on cation sites and 2 anion vacancies, in a cell of 32 formula units, as a (001) film at 0% strain: the element X changes", "HfO2 with 2 Ca on cation sites and 2 anion vacancies, in a cell of 32 formula units, as a (001) film: the strain changes"], "method": "Plane-wave PAW DFT in our DFT code, with static nuclei, in a neutral periodic cell of 32 formula units, Hf30Ca2O62. Structures were searched with the learned potential PET-MAD, which also proposed the steps, and relaxed on r²SCAN+rVV10's forces at the k-point (¼, ¼, ¼). Values in r²SCAN, PBEsol and LDA are each relaxed again in that functional, on its own lattice, and HSE06's are single points on the r²SCAN+rVV10 structures. Energies, gaps and charges are taken on four k-points that include Γ, after a search for lower electronic states, which also tries spin in the main method, and in the others if the gap is narrow. A gap is between the last filled and the first empty level there, a defect's included. The smooth cutoff is centred at 570 eV, or 510 eV in HSE06. The film is a bulk cell with no surfaces, whose plane is held at this strain from the same composition's stress-free polar phase (positive is tensile). It can stretch and shear out of that plane. The polar phase's long axis is a, its polar and spacer layers alternate along b, and its polar axis is c. Space groups are those of the pure oxides. Each phase was tested for a plateau by relaxing its atoms further, towards 0.001 eV/Å, and then its cell if they moved, and any fall of over 0.5 meV per formula unit was kept. The cations are in one fixed quasi-random arrangement. Coordinations are Hoppe's effective ones, with their weighted bond lengths. PET-MAD tried each compensating vacancy or guest anion on each site in turn, separately in each stress-free phase. With several such vacancies that reaches only a few of their arrangements, so a phase's lowest one may lie several to tens of meV per formula unit under the one that is given. The search for the tetragonal phase leans against forms in which Hf and Zr lose their eighth bond, and of two searches for a sevenfold phase, one that keeps it whole is preferred to one that half collapses. Each rival phase is clamped to the same plane, in the lowest of the orientations that fit it best. The polar phase has the film's named orientation, and is listed again in its own lowest one, which is the fair match for its rivals. Lattices are in the first one's axes. The orientations that are tried follow the pure phase's shape and symmetry, so with dopants or vacancies an untried one can lie lower. The other methods keep the main one's orientations, which needn't be their lowest, as the functionals differ in how far they favour a denser one. A phase that wasn't found may last in an orientation that fits less well. Two cells' levels are lined up by the mean electrostatic potential at their O atoms. There is no vibrational, surface or interface energy.", "known_errors": ["The checks against measurements give mean differences, for r²SCAN+rVV10 unless another method is named. Our marks were set beforehand. A value's is in brackets, and changes between compositions or stresses have to be within 50% of their size, with 80% going the right way.", "The polar phase's lattice constants, against measured ones of HfO2 with Ce, Y or Zr and of ZrO2: 0.6% off on 16 values (mark 1%). This met our marks.", "The HSE06 gap, against a film of Hf0.5Zr0.5O2: 6% too high on 1 value (mark 10%). This met our marks.", "The tetragonal phase's energy over the monoclinic's at 0 K, against the heats of that change in hot HfO2 and ZrO2: 28% too high on 2 values (mark 30%); the change is 98% off. This missed our marks.", "Whether the dopants with which one lab found a high remanent polarisation (Y, La, Sr, Ba, Nd, Sm and Er) favour polar over monoclinic HfO2, at 6.25%, more than those with a low one (Al, Ga, In, Mg, Co and Ni): 42 of 42 pairs go the right way. This met our marks. The order within either group wasn't tested.", "Which way HfO2's phases move with more Y, Sr, Ba, Mg or Ce, against experiment: 5 of 6 go the right way. This met our marks. The wrong one is Mg's.", "Other dopants weren't checked, nor the effects of vacancies or strain.", "VASP's r²SCAN+rVV10 differs by 6% on 23 energies (of 36 meV per formula unit on average).", "In undoped crystals, on 33 energies (of 47 meV per formula unit on average), the differences from the RPA are 6% for r²SCAN+rVV10, 33% for r²SCAN, 13% for PBEsol, 35% for LDA and 50% for HSE06.", "A doped cell's stress-free phases are searched twice, the second time harder. So a lower form may remain.", "Another quasi-random arrangement of the dopants changed 84 energies between phases by 24% on average, and 28 meV per formula unit at most."], "doubts": ["Some of these results are doubtful; see the notes after them."], "energy_over_the_polar_phase_meV_per_formula_unit": {"monoclinic (P2₁/c)": {"r²SCAN+rVV10": -16.7, "r²SCAN": -30.9, "PBEsol": -32.9, "LDA": -23.1, "HSE06": -37.4, "methods_agree_on_the_sign": "yes"}, "antipolar orthorhombic (Pbca)": {"r²SCAN+rVV10": -19.1, "r²SCAN": -15.8, "PBEsol": -16.0, "LDA": -17.6, "HSE06": -15.3, "methods_agree_on_the_sign": "yes"}, "tetragonal (P4₂/nmc)": {"r²SCAN+rVV10": 2.0, "r²SCAN": 4.7, "PBEsol": 1.7, "LDA": -3.1, "HSE06": -0.2, "methods_agree_on_the_sign": "no"}, "best-oriented polar": {"r²SCAN+rVV10": 0.0, "r²SCAN": 0.0, "PBEsol": 0.0, "LDA": 0.0, "HSE06": 0.0, "methods_agree_on_the_sign": "too close to tell"}}, "lowest_of_these": {"r²SCAN+rVV10": "antipolar", "r²SCAN": "monoclinic", "PBEsol": "monoclinic", "LDA": "monoclinic", "HSE06": "monoclinic"}, "changes": {"from": "HfO2 with Ca on 6.25% of the cation sites and compensating vacancies on 3.12% of the O sites, stress-free", "the monoclinic (P2₁/c) phase's energy over that of the polar phase in the film's named orientation, in meV per formula unit": {"r²SCAN+rVV10": 9.7, "r²SCAN": 12.2, "PBEsol": 10.0, "LDA": 8.7, "HSE06": 16.6, "methods_agree_on_the_sign": "yes"}, "the antipolar orthorhombic (Pbca) phase's energy over that of the polar phase in the film's named orientation, in meV per formula unit": {"r²SCAN+rVV10": 1.5, "r²SCAN": 1.4, "PBEsol": 1.3, "LDA": 1.3, "HSE06": -0.8, "methods_agree_on_the_sign": "too close to tell"}, "the tetragonal (P4₂/nmc) phase's energy over that of the polar phase in the film's named orientation, in meV per formula unit": {"r²SCAN+rVV10": 12.1, "r²SCAN": 11.7, "PBEsol": 11.6, "LDA": 13.1, "HSE06": 11.1, "methods_agree_on_the_sign": "yes", "note": "In the other case the tetragonal cell has lost many of its eighth bonds."}, "the polar phase's gap, in eV": {"r²SCAN+rVV10": 0.0, "r²SCAN": 0.0, "PBEsol": 0.01, "LDA": 0.0, "HSE06": 0.0, "methods_agree_on_the_sign": "too close to tell"}, "the polar phase's last filled and first empty levels, in eV": {"HSE06": [0.0, 0.0]}}, "phases": {"polar orthorhombic (Pca2₁)": {"search": "PET-MAD relaxed 17 starts, of which 17 kept this phase, and r²SCAN+rVV10 refined 1.", "r²SCAN+rVV10": {"a_b_c_A": [5.241, 5.023, 5.085], "angles_deg": [89.8, 90.0, 90.0], "volume_per_cation_site_A3": 33.46, "by_element": {"Ca": {"coordination": 5.9, "bond_A": 2.303, "bader_charge_e": 1.58}, "Hf": {"coordination": 6.6, "bond_A": 2.124, "bader_charge_e": 2.72}, "O": {"coordination": 3.4, "bond_A": 2.128, "bader_charge_e": -1.37}}, "mean_anion_shifts_from_fluorite_A": {"tetragonal_along_a": 0.336, "polar_along_c": 0.267, "antipolar_along_c": 0.27}, "mean_stress_in_the_plane_GPa": 0.1, "rms_shift_from_the_pure_phase_A": 0.12}, "r²SCAN": {"a_b_c_A": [5.257, 5.034, 5.1], "angles_deg": [89.8, 90.0, 90.0]}, "PBEsol": {"a_b_c_A": [5.238, 5.022, 5.083], "angles_deg": [89.8, 90.0, 90.0]}, "LDA": {"a_b_c_A": [5.19, 4.981, 5.038], "angles_deg": [89.8, 90.0, 90.0]}, "gap_eV": {"r²SCAN+rVV10": 4.0, "r²SCAN": 4.09, "PBEsol": 3.6, "LDA": 3.55, "HSE06": 5.15}, "lowest_sites_found": [{"what": "anion vacancy", "bonded_sites": ["Ca", "Hf", "Hf"], "nearest_dopant_A": 2.0, "nearest_vacancy_A": 6.9}, {"what": "anion vacancy", "bonded_sites": ["Ca", "Hf", "Hf"], "nearest_dopant_A": 2.0, "nearest_vacancy_A": 6.9}]}, "monoclinic (P2₁/c)": {"search": "PET-MAD relaxed 20 starts, of which 20 kept this phase, and r²SCAN+rVV10 refined 4.", "r²SCAN+rVV10": {"a_b_c_A": [5.241, 5.023, 5.282], "angles_deg": [98.4, 90.0, 90.0], "volume_per_cation_site_A3": 34.38, "by_element": {"Ca": {"coordination": 5.8, "bond_A": 2.261, "bader_charge_e": 1.57}, "Hf": {"coordination": 6.5, "bond_A": 2.119, "bader_charge_e": 2.71}, "O": {"coordination": 3.4, "bond_A": 2.125, "bader_charge_e": -1.36}}, "mean_stress_in_the_plane_GPa": -1.0}, "r²SCAN": {"a_b_c_A": [5.257, 5.034, 5.306], "angles_deg": [98.5, 90.0, 90.0]}, "PBEsol": {"a_b_c_A": [5.238, 5.022, 5.29], "angles_deg": [98.7, 89.9, 90.0]}, "LDA": {"a_b_c_A": [5.19, 4.981, 5.239], "angles_deg": [98.7, 89.9, 90.0]}, "gap_eV": {"r²SCAN+rVV10": 3.96, "r²SCAN": 4.06, "PBEsol": 3.57, "LDA": 3.49, "HSE06": 5.12}, "last_filled_and_first_empty_levels'_shifts_from_the_polar_phase_eV": {"HSE06": [-0.05, -0.08]}, "lowest_sites_found": [{"what": "anion vacancy", "bonded_sites": ["Ca", "Hf", "Hf"], "nearest_dopant_A": 2.0, "nearest_vacancy_A": 4.7}, {"what": "anion vacancy", "bonded_sites": ["Ca", "Hf", "Hf"], "nearest_dopant_A": 2.1, "nearest_vacancy_A": 4.7}]}, "antipolar orthorhombic (Pbca)": {"search": "PET-MAD relaxed 18 starts, of which 18 kept this phase, and r²SCAN+rVV10 refined 2.", "r²SCAN+rVV10": {"a_b_c_A": [5.241, 5.023, 5.075], "volume_per_cation_site_A3": 33.4, "by_element": {"Ca": {"coordination": 5.8, "bond_A": 2.311, "bader_charge_e": 1.59}, "Hf": {"coordination": 6.6, "bond_A": 2.129, "bader_charge_e": 2.72}, "O": {"coordination": 3.4, "bond_A": 2.133, "bader_charge_e": -1.37}}, "mean_stress_in_the_plane_GPa": 1.5}, "r²SCAN": {"a_b_c_A": [5.257, 5.034, 5.089]}, "PBEsol": {"a_b_c_A": [5.238, 5.022, 5.073], "angles_deg": [90.0, 89.9, 90.0]}, "LDA": {"a_b_c_A": [5.19, 4.981, 5.029], "angles_deg": [90.0, 89.9, 90.0]}, "gap_eV": {"r²SCAN+rVV10": 4.13, "r²SCAN": 4.22, "PBEsol": 3.72, "LDA": 3.67, "HSE06": 5.28}, "last_filled_and_first_empty_levels'_shifts_from_the_polar_phase_eV": {"HSE06": [-0.08, 0.05]}, "lowest_sites_found": [{"what": "anion vacancy", "bonded_sites": ["Ca", "Hf", "Hf"], "nearest_dopant_A": 2.0, "nearest_vacancy_A": 6.5}, {"what": "anion vacancy", "bonded_sites": ["Ca", "Hf", "Hf"], "nearest_dopant_A": 2.0, "nearest_vacancy_A": 6.5}]}, "tetragonal (P4₂/nmc)": {"search": "PET-MAD relaxed 26 starts, of which 26 kept this phase, and r²SCAN+rVV10 refined 3.", "r²SCAN+rVV10": {"a_b_c_A": [5.241, 5.023, 5.079], "angles_deg": [89.8, 88.3, 90.0], "volume_per_cation_site_A3": 33.41, "by_element": {"Ca": {"coordination": 6.9, "bond_A": 2.387, "bader_charge_e": 1.6}, "Hf": {"coordination": 6.6, "bond_A": 2.13, "bader_charge_e": 2.73}, "O": {"coordination": 3.4, "bond_A": 2.138, "bader_charge_e": -1.37}}, "mean_stress_in_the_plane_GPa": 1.0, "rms_shift_from_the_pure_phase_A": 0.4, "share_of_Hf_and_Zr_with_eight_bonds_of_those_that_vacancies_allow": 0.31}, "r²SCAN": {"a_b_c_A": [5.257, 5.034, 5.092], "angles_deg": [89.8, 88.2, 90.0]}, "PBEsol": {"a_b_c_A": [5.238, 5.022, 5.076], "angles_deg": [89.8, 88.1, 90.0]}, "LDA": {"a_b_c_A": [5.19, 4.981, 5.031], "angles_deg": [89.8, 88.2, 90.0]}, "gap_eV": {"r²SCAN+rVV10": 4.64, "r²SCAN": 4.69, "PBEsol": 4.11, "LDA": 4.07, "HSE06": 5.79}, "last_filled_and_first_empty_levels'_shifts_from_the_polar_phase_eV": {"HSE06": [0.02, 0.66]}, "lowest_sites_found": [{"what": "anion vacancy", "bonded_sites": ["Ca", "Hf", "Hf", "Hf"], "nearest_dopant_A": 2.1, "nearest_vacancy_A": 3.3}, {"what": "anion vacancy", "bonded_sites": ["Ca", "Hf", "Hf", "Hf"], "nearest_dopant_A": 2.0, "nearest_vacancy_A": 3.3}]}, "best-oriented polar": {"search": "PET-MAD relaxed 19 starts, of which 19 kept this phase, and r²SCAN+rVV10 refined 2.", "r²SCAN+rVV10": {"a_b_c_A": [5.241, 5.023, 5.085], "angles_deg": [89.8, 90.0, 90.0], "volume_per_cation_site_A3": 33.46, "by_element": {"Ca": {"coordination": 5.9, "bond_A": 2.303, "bader_charge_e": 1.58}, "Hf": {"coordination": 6.6, "bond_A": 2.124, "bader_charge_e": 2.72}, "O": {"coordination": 3.4, "bond_A": 2.128, "bader_charge_e": -1.37}}, "mean_stress_in_the_plane_GPa": 0.1}, "r²SCAN": {"a_b_c_A": [5.257, 5.034, 5.1], "angles_deg": [89.8, 90.0, 90.0]}, "PBEsol": {"a_b_c_A": [5.238, 5.022, 5.083], "angles_deg": [89.8, 90.0, 90.0]}, "LDA": {"a_b_c_A": [5.19, 4.981, 5.038], "angles_deg": [89.8, 90.0, 90.0]}, "gap_eV": {"r²SCAN+rVV10": 4.0, "r²SCAN": 4.09, "PBEsol": 3.6, "LDA": 3.55, "HSE06": 5.15}, "last_filled_and_first_empty_levels'_shifts_from_the_polar_phase_eV": {"HSE06": [0.0, 0.0]}}, "non-polar orthorhombic (Pbcn)": {"not_found": "It wasn't found without stress, so it wasn't tried as a film."}}, "r²SCAN+rVV10_structure_of_the_polar_phase": {"cell_A": [[10.482, 0.0, 0.0], [0.0, 10.045, 0.0], [0.003, 0.032, 10.17]], "fractional_positions": {"Ca": "0.0122 0.0060 0.0090; 0.2378 0.5095 0.2536", "Hf": "0.0175 0.0103 0.4962; 0.9842 0.2453 0.2483; 0.9815 0.2424 0.7503; 0.0165 0.5139 0.0050; 0.0200 0.5068 0.4970; 0.9876 0.7412 0.2523; 0.9902 0.7318 0.7325; 0.2333 0.0143 0.2539; 0.2297 0.0049 0.7475; 0.2577 0.2322 0.9818; 0.2656 0.2400 0.5032; 0.2331 0.5072 0.7502; 0.2656 0.7442 0.9989; 0.2684 0.7428 0.4976; 0.5163 0.0114 0.0028; 0.5185 0.0073 0.5023; 0.5008 0.2355 0.2605; 0.4844 0.2409 0.7502; 0.5084 0.5082 0.9975; 0.5139 0.5131 0.4978; 0.4809 0.7433 0.2499; 0.4820 0.7426 0.7494; 0.7430 0.0097 0.2464; 0.7357 0.0110 0.7486; 0.7674 0.2438 0.9999; 0.7696 0.2425 0.5010; 0.7327 0.5094 0.2536; 0.7317 0.5095 0.7523; 0.7481 0.7360 0.0091; 0.7659 0.7431 0.5014", "O": "0.1440 0.1575 0.1294; 0.1186 0.1517 0.3756; 0.1310 0.1434 0.6229; 0.1222 0.1530 0.8661; 0.0610 0.4104 0.1738; 0.1798 0.4071 0.4483; 0.0639 0.4136 0.6857; 0.1870 0.4148 0.9389; 0.1206 0.6654 0.1160; 0.1162 0.6514 0.3791; 0.1349 0.6443 0.6222; 0.1123 0.6430 0.8688; 0.0699 0.9171 0.2117; 0.1905 0.9190 0.4405; 0.0632 0.9089 0.6794; 0.1797 0.9006 0.9168; 0.3870 0.1369 0.1244; 0.3730 0.1088 0.3743; 0.3857 0.1062 0.6246; 0.3672 0.0982 0.8734; 0.4250 0.3476 0.4173; 0.3160 0.3368 0.6846; 0.4279 0.3403 0.9291; 0.3864 0.6158 0.1191; 0.3759 0.6159 0.3797; 0.3820 0.6037 0.6262; 0.3631 0.6083 0.8729; 0.3234 0.8555 0.1708; 0.4337 0.8474 0.4256; 0.3191 0.8401 0.6771; 0.4391 0.8431 0.9274; 0.6371 0.1433 0.1270; 0.6245 0.1415 0.3779; 0.6339 0.1475 0.6262; 0.6136 0.1446 0.8780; 0.5471 0.4092 0.1777; 0.6756 0.4056 0.4261; 0.5665 0.4115 0.6810; 0.6818 0.4151 0.9311; 0.6283 0.6404 0.1294; 0.6184 0.6479 0.3764; 0.6334 0.6448 0.6267; 0.6114 0.6445 0.8765; 0.5757 0.9078 0.1754; 0.6863 0.9092 0.4264; 0.5697 0.9090 0.6775; 0.6943 0.9115 0.9291; 0.8789 0.1193 0.1299; 0.8697 0.1049 0.3764; 0.8838 0.1068 0.6232; 0.8607 0.1147 0.8699; 0.8090 0.3447 0.1806; 0.9293 0.3434 0.4268; 0.8144 0.3437 0.6770; 0.9278 0.3527 0.9239; 0.8747 0.6051 0.1248; 0.8646 0.6070 0.3740; 0.8826 0.6014 0.6238; 0.8671 0.6429 0.8772; 0.8316 0.8503 0.1579; 0.9327 0.8386 0.4355; 0.8206 0.8412 0.6843"}}, "notes_on_the_results": {"doubts": ["The cell that is listed as tetragonal is so only on average. It has distorted with the cell's own period, and only 31% of the Hf and Zr that could have eight bonds keep them. An undistorted tetragonal phase would lie higher."]}, "run_times": ["one phase's search with PET-MAD, and its r²SCAN+rVV10 relaxations in our DFT code, 5 runs (94 atoms): 1,249 to 2,254 s each on 4 vCPUs (AMD EPYC).", "one phase's search with PET-MAD, and its r²SCAN+rVV10 relaxations in our DFT code, 5 runs (94 atoms): 1,727 to 3,392 s each on 8 vCPUs (AMD EPYC).", "tighter r²SCAN+rVV10 relaxations of the phases in our DFT code, 6 runs (94 atoms): 57 to 148 s each on 8 vCPUs (AMD EPYC 9755, Intel Xeon).", "one phase's r²SCAN+rVV10 relaxations in our DFT code as a clamped film, with starts and steps from PET-MAD, 5 runs (94 atoms): 179 to 459 s each on 8 vCPUs (AMD EPYC 9755, Intel Xeon).", "r²SCAN+rVV10 single points in our DFT code, with a search for lower electronic states and Bader charges (94 atoms): 2,550 s on 8 vCPUs (AMD EPYC 9755).", "the phases, bands and saddle relaxed again in r²SCAN, in our DFT code, with steps from PET-MAD (94 atoms): 3,128 s on 8 vCPUs (AMD EPYC 9755).", "tighter r²SCAN relaxations of the phases in our DFT code (94 atoms): 393 s on 8 vCPUs (AMD EPYC 9755).", "r²SCAN single points in our DFT code, with a search for lower electronic states (94 atoms): 1,227 s on 8 vCPUs (AMD EPYC 9755).", "the phases, bands and saddle relaxed again in PBEsol, in our DFT code, with steps from PET-MAD (94 atoms): 1,586 s on 8 vCPUs (AMD EPYC 9755).", "tighter PBEsol relaxations of the phases in our DFT code (94 atoms): 349 s on 8 vCPUs (AMD EPYC 9755).", "PBEsol single points in our DFT code, with a search for lower electronic states (94 atoms): 241 s on 8 vCPUs (AMD EPYC 9755).", "the phases, bands and saddle relaxed again in LDA, in our DFT code, with steps from PET-MAD (94 atoms): 2,112 s on 8 vCPUs (AMD EPYC 9755).", "tighter LDA relaxations of the phases in our DFT code (94 atoms): 243 s on 8 vCPUs (AMD EPYC 9755).", "LDA single points in our DFT code, with a search for lower electronic states (94 atoms): 276 s on 8 vCPUs (AMD EPYC 9755).", "HSE06 single points in our DFT code, with a search for lower electronic states (94 atoms): 77 s on one H100."]}